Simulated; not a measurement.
{"series": "Defects on Ga's site in β-Ga2O3, at a charge of +1, as scatterers of heat", "what_changes": "the guest", "about": "These values are gathered from the members' own records, and the series may have further members that aren't given here. A pair of members is compared in the methods that have both. The methods disagree on it if two put it in opposite orders, each by more than any stated margin, and it's otherwise too close to tell if one is within that margin. Signs are counted likewise. A percentage is null where the mean size is within the margin. Agreement between methods doesn't show that they're right.", "quantities": [{"quantity": "the thermal resistivity that 1e20 defects per cm³ add at 300 K, in m K/kW", "methods_and_checks": ["Each value is from VASP's force constants in that method, our T-matrix for one defect, and phono3py's Boltzmann equation, with our own sum over the three lowest branches. HSE06 and PBEsol take part of their force constants from r²SCAN, so the three aren't independent. Scattering by free carriers is left out, and for dopants that give them the measured added resistivity is typically four times r²SCAN's. For other impurities r²SCAN's is typically off by a factor of 1.6, either way. Both missed our pass mark of 1.5. Defects nearly always lower the conductivity, so the tally of signs says little here."], "members": [{"member": "Be", "note": "It's at 4i (0.0907, 0, 0.295).", "r²SCAN": 16.4, "HSE06": 15.3, "PBEsol": 16.8}, {"member": "C", "note": "It's at 4i (0.0907, 0, 0.295). In r²SCAN the guest has moved 0.6 Å off the site of the Ga that it replaces, so it isn't a plain substitution.", "r²SCAN": 12.2, "HSE06": 14.0, "PBEsol": 12.9}, {"member": "Si", "note": "It's at 4i (0.0907, 0, 0.295).", "r²SCAN": 6.76, "HSE06": 7.03, "PBEsol": 6.32}, {"member": "Ti", "note": "It's at 4i (0.3412, 0, 0.1853).", "r²SCAN": 2.31, "HSE06": 2.45, "PBEsol": 2.61}, {"member": "Cr", "note": "It's at 4i (0.3412, 0, 0.1853).", "r²SCAN": 5.86, "HSE06": 9.24, "PBEsol": 6.4}, {"member": "Mn", "note": "It's at 4i (0.3412, 0, 0.1853).", "r²SCAN": 2.57, "HSE06": 2.72, "PBEsol": 2.84}, {"member": "Fe", "note": "It's at 4i (0.3412, 0, 0.1853).", "r²SCAN": 2.84, "HSE06": 2.98, "PBEsol": 3.2}, {"member": "Ni", "note": "It's at 4i (0.3412, 0, 0.1853).", "r²SCAN": 3.45, "HSE06": 3.53, "PBEsol": 3.99}, {"member": "Ge", "note": "It's at 4i (0.0907, 0, 0.295).", "r²SCAN": 1.68, "HSE06": 1.76, "PBEsol": 1.47}, {"member": "Zr", "note": "It's at 4i (0.3412, 0, 0.1853).", "r²SCAN": 8.16, "HSE06": 6.75, "PBEsol": 9.25}, {"member": "Nb", "note": "It's at 4i (0.3412, 0, 0.1853).", "r²SCAN": 5.08, "HSE06": 4.44, "PBEsol": 5.27}, {"member": "Mo", "note": "It's at 4i (0.0907, 0, 0.295).", "r²SCAN": 21.0, "HSE06": 21.5}, {"member": "Pd", "note": "It's at 4i (0.3412, 0, 0.1853).", "r²SCAN": 2.86, "HSE06": 2.96, "PBEsol": 3.32}, {"member": "Sn", "note": "It's at 4i (0.3412, 0, 0.1853).", "r²SCAN": 3.29, "HSE06": 3.05, "PBEsol": 3.54}, {"member": "Ce", "note": "It's at 4i (0.3412, 0, 0.1853).", "r²SCAN": 21.8, "HSE06": 21.1, "PBEsol": 23.1}, {"member": "Hf", "note": "It's at 4i (0.3412, 0, 0.1853).", "r²SCAN": 13.6, "HSE06": 13.1, "PBEsol": 15.1}, {"member": "Pt", "note": "It's at 4i (0.3412, 0, 0.1853).", "r²SCAN": 6.46, "HSE06": 5.99, "PBEsol": 6.74}, {"member": "Pb", "note": "It's at 4i (0.3412, 0, 0.1853).", "r²SCAN": 16.5, "HSE06": 15.9, "PBEsol": 17.3}], "agreement": {"all methods": {"on_each_member's_sign": {"agree": 18, "disagree": 0}, "on_each_pair's_order": {"agree": 145, "disagree": 8}}, "HSE06 against r²SCAN": {"on_each_member's_sign": {"agree": 18, "disagree": 0}, "on_each_pair's_order": {"agree": 146, "disagree": 7}, "mean_difference": 0.0544, "mean_absolute_difference_as_percent_of_the_mean_size": 8.0, "mean_absolute_difference_in_changes_between_members_as_percent_of_their_mean_size": 14.5}, "PBEsol against r²SCAN": {"on_each_member's_sign": {"agree": 17, "disagree": 0}, "on_each_pair's_order": {"agree": 134, "disagree": 2}, "mean_difference": 0.49, "mean_absolute_difference_as_percent_of_the_mean_size": 7.3, "mean_absolute_difference_in_changes_between_members_as_percent_of_their_mean_size": 8.2}}}, {"quantity": "the fall in the conductivity, as a mean over directions, at 300 K with 1e20 defects per cm³, in per cent", "methods_and_checks": ["Each value is from VASP's force constants in that method, our T-matrix for one defect, and phono3py's Boltzmann equation, with our own sum over the three lowest branches. HSE06 and PBEsol take part of their force constants from r²SCAN, so the three aren't independent. Scattering by free carriers is left out, and for dopants that give them the measured added resistivity is typically four times r²SCAN's. For other impurities r²SCAN's is typically off by a factor of 1.6, either way. Both missed our pass mark of 1.5. Defects nearly always lower the conductivity, so the tally of signs says little here."], "members": [{"member": "Be", "note": "It's at 4i (0.0907, 0, 0.295).", "r²SCAN": 23.8, "HSE06": 20.1, "PBEsol": 22.4}, {"member": "C", "note": "It's at 4i (0.0907, 0, 0.295). In r²SCAN the guest has moved 0.6 Å off the site of the Ga that it replaces, so it isn't a plain substitution.", "r²SCAN": 18.8, "HSE06": 18.7, "PBEsol": 18.2}, {"member": "Si", "note": "It's at 4i (0.0907, 0, 0.295).", "r²SCAN": 11.4, "HSE06": 10.3, "PBEsol": 9.8}, {"member": "Ti", "note": "It's at 4i (0.3412, 0, 0.1853).", "r²SCAN": 4.2, "HSE06": 3.9, "PBEsol": 4.3}, {"member": "Cr", "note": "It's at 4i (0.3412, 0, 0.1853).", "r²SCAN": 10.0, "HSE06": 13.2, "PBEsol": 9.9}, {"member": "Mn", "note": "It's at 4i (0.3412, 0, 0.1853).", "r²SCAN": 4.7, "HSE06": 4.3, "PBEsol": 4.7}, {"member": "Fe", "note": "It's at 4i (0.3412, 0, 0.1853).", "r²SCAN": 5.1, "HSE06": 4.7, "PBEsol": 5.2}, {"member": "Ni", "note": "It's at 4i (0.3412, 0, 0.1853).", "r²SCAN": 6.2, "HSE06": 5.5, "PBEsol": 6.4}, {"member": "Ge", "note": "It's at 4i (0.0907, 0, 0.295).", "r²SCAN": 3.1, "HSE06": 2.8, "PBEsol": 2.5}, {"member": "Zr", "note": "It's at 4i (0.3412, 0, 0.1853).", "r²SCAN": 13.4, "HSE06": 10.0, "PBEsol": 13.7}, {"member": "Nb", "note": "It's at 4i (0.3412, 0, 0.1853).", "r²SCAN": 8.8, "HSE06": 6.8, "PBEsol": 8.3}, {"member": "Mo", "note": "It's at 4i (0.0907, 0, 0.295).", "r²SCAN": 28.6, "HSE06": 26.1}, {"member": "Pd", "note": "It's at 4i (0.3412, 0, 0.1853).", "r²SCAN": 5.2, "HSE06": 4.6, "PBEsol": 5.4}, {"member": "Sn", "note": "It's at 4i (0.3412, 0, 0.1853).", "r²SCAN": 5.9, "HSE06": 4.8, "PBEsol": 5.7}, {"member": "Ce", "note": "It's at 4i (0.3412, 0, 0.1853).", "r²SCAN": 29.3, "HSE06": 25.8, "PBEsol": 28.4}, {"member": "Hf", "note": "It's at 4i (0.3412, 0, 0.1853).", "r²SCAN": 20.5, "HSE06": 17.7, "PBEsol": 20.6}, {"member": "Pt", "note": "It's at 4i (0.3412, 0, 0.1853).", "r²SCAN": 10.9, "HSE06": 9.0, "PBEsol": 10.4}, {"member": "Pb", "note": "It's at 4i (0.3412, 0, 0.1853).", "r²SCAN": 23.9, "HSE06": 20.7, "PBEsol": 22.9}], "agreement": {"margin": 1.0, "all methods": {"on_each_member's_sign": {"agree": 18, "disagree": 0}, "on_each_pair's_order": {"agree": 131, "disagree": 2, "too_close_to_tell": 20}}, "HSE06 against r²SCAN": {"on_each_member's_sign": {"agree": 18, "disagree": 0}, "on_each_pair's_order": {"agree": 131, "disagree": 2, "too_close_to_tell": 20}, "mean_difference": -1.38, "mean_absolute_difference_as_percent_of_the_mean_size": 13.3, "mean_absolute_difference_in_changes_between_members_as_percent_of_their_mean_size": 18.7}, "PBEsol against r²SCAN": {"on_each_member's_sign": {"agree": 17, "disagree": 0}, "on_each_pair's_order": {"agree": 121, "disagree": 0, "too_close_to_tell": 15}, "mean_difference": -0.376, "mean_absolute_difference_as_percent_of_the_mean_size": 4.1, "mean_absolute_difference_in_changes_between_members_as_percent_of_their_mean_size": 7.1}}}, {"quantity": "the guest's mean stiffness against being moved alone, as a change in per cent from that of the atom that it replaces", "methods_and_checks": ["Each value is from VASP's force constants in that method, our T-matrix for one defect, and phono3py's Boltzmann equation, with our own sum over the three lowest branches. HSE06 and PBEsol take part of their force constants from r²SCAN, so the three aren't independent. Scattering by free carriers is left out, and for dopants that give them the measured added resistivity is typically four times r²SCAN's. For other impurities r²SCAN's is typically off by a factor of 1.6, either way. Both missed our pass mark of 1.5."], "members": [{"member": "Be", "note": "It's at 4i (0.0907, 0, 0.295).", "r²SCAN": -34.0, "HSE06": -31.0, "PBEsol": -29.0}, {"member": "C", "note": "It's at 4i (0.0907, 0, 0.295). In r²SCAN the guest has moved 0.6 Å off the site of the Ga that it replaces, so it isn't a plain substitution.", "r²SCAN": 108.0, "HSE06": 127.0, "PBEsol": 117.0}, {"member": "Si", "note": "It's at 4i (0.0907, 0, 0.295).", "r²SCAN": 73.0, "HSE06": 79.0, "PBEsol": 77.0}, {"member": "Ti", "note": "It's at 4i (0.3412, 0, 0.1853).", "r²SCAN": 30.0, "HSE06": 36.0, "PBEsol": 33.0}, {"member": "Cr", "note": "It's at 4i (0.3412, 0, 0.1853).", "r²SCAN": 39.0, "HSE06": 46.0, "PBEsol": 46.0}, {"member": "Mn", "note": "It's at 4i (0.3412, 0, 0.1853).", "r²SCAN": 59.0, "HSE06": 69.0, "PBEsol": 64.0}, {"member": "Fe", "note": "It's at 4i (0.3412, 0, 0.1853).", "r²SCAN": 65.0, "HSE06": 78.0, "PBEsol": 77.0}, {"member": "Ni", "note": "It's at 4i (0.3412, 0, 0.1853).", "r²SCAN": 78.0, "HSE06": 98.0, "PBEsol": 87.0}, {"member": "Ge", "note": "It's at 4i (0.0907, 0, 0.295).", "r²SCAN": 55.0, "HSE06": 60.0, "PBEsol": 54.0}, {"member": "Zr", "note": "It's at 4i (0.3412, 0, 0.1853).", "r²SCAN": 40.0, "HSE06": 47.0, "PBEsol": 45.0}, {"member": "Nb", "note": "It's at 4i (0.3412, 0, 0.1853).", "r²SCAN": 54.0, "HSE06": 63.0, "PBEsol": 62.0}, {"member": "Mo", "note": "It's at 4i (0.0907, 0, 0.295).", "r²SCAN": 14.0, "HSE06": 17.0}, {"member": "Pd", "note": "It's at 4i (0.3412, 0, 0.1853).", "r²SCAN": 129.0, "HSE06": 154.0, "PBEsol": 148.0}, {"member": "Sn", "note": "It's at 4i (0.3412, 0, 0.1853).", "r²SCAN": 68.0, "HSE06": 75.0, "PBEsol": 69.0}, {"member": "Ce", "note": "It's at 4i (0.3412, 0, 0.1853).", "r²SCAN": 27.0, "HSE06": 35.0, "PBEsol": 33.0}, {"member": "Hf", "note": "It's at 4i (0.3412, 0, 0.1853).", "r²SCAN": 48.0, "HSE06": 55.0, "PBEsol": 54.0}, {"member": "Pt", "note": "It's at 4i (0.3412, 0, 0.1853).", "r²SCAN": 166.0, "HSE06": 195.0, "PBEsol": 192.0}, {"member": "Pb", "note": "It's at 4i (0.3412, 0, 0.1853).", "r²SCAN": 48.0, "HSE06": 59.0, "PBEsol": 51.0}], "agreement": {"margin": 2.0, "all methods": {"on_each_member's_sign": {"agree": 18, "disagree": 0}, "on_each_pair's_order": {"agree": 144, "disagree": 2, "too_close_to_tell": 7}}, "HSE06 against r²SCAN": {"on_each_member's_sign": {"agree": 18, "disagree": 0}, "on_each_pair's_order": {"agree": 146, "disagree": 1, "too_close_to_tell": 6}, "mean_difference": 10.8, "mean_absolute_difference_as_percent_of_the_mean_size": 17.2, "mean_absolute_difference_in_changes_between_members_as_percent_of_their_mean_size": 16.7}, "PBEsol against r²SCAN": {"on_each_member's_sign": {"agree": 17, "disagree": 0}, "on_each_pair's_order": {"agree": 128, "disagree": 1, "too_close_to_tell": 7}, "mean_difference": 7.47, "mean_absolute_difference_as_percent_of_the_mean_size": 11.5, "mean_absolute_difference_in_changes_between_members_as_percent_of_their_mean_size": 14.3}}}]}